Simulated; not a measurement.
{"material": "ScRh₃ on Ge(001)", "family": "metallic compounds on silicon and germanium", "design": {"semiconductor": "Ge", "face": "(001)", "contact": "ScRh3"}, "name": "ScRh₃ on Ge(001)", "semiconductor": "Ge", "semiconductor_face": "(001)", "contact": "ScRh3", "contact_structure": "relaxed from COD 2310176", "contact_space_group": "Pm-3m", "spin": "none, so any magnetic order is left out", "terminating_element": null, "segregated_element": null, "method": "Periodic cells of alternating semiconductor and contact, each with two interfaces and its own orientation of the contact, which takes the strain. The learned potential PET-MAD chose each cell's endings and arrangement. Our DFT code then relaxed all but the semiconductor's middle in r²SCAN (PAW, 480 eV). A barrier joins r²SCAN's Fermi level to the bulk's HSE06 band edges through the electrostatic potential in that middle, with spin–orbit coupling in the valence edge. It and the interface energy are means of the cell's two interfaces. The interface energy is against the bulk semiconductor and the strained contact, whose strain energy is the learned potential's, at the chemical potentials given, which are in the middle of any range that is left free, and against the pure element for any added atoms. That with no reservoir has each cell at the potentials that favour it least, of those that the two crystals allow. A relaxation has settled once its forces are under 0.12 eV/Å and the next step promises under 0.03 eV, or once they are under 0.35 eV/Å and two steps have gained under 0.03 eV.", "check_against_measurements": {"summary": "This method failed its comparison with measurements on such contacts. Against published barriers of 12 compound contacts on Si and Ge, half of them sputtered nitrides and most with one reading, it was 0.30 eV off (root mean square). The difference between two contacts was 0.36 eV off, which is worse than the 0.26 eV of predicting none, and had the right sign in only 7 of 18 pairs that differ by 0.2 eV or more. Three of the nitrides, including the worst miss, had an amorphous layer at the interface, which the calculation lacks, but it fails without them too. SiGe and interface energies are unchecked. So these values are this method's, and aren't known to be a real contact's.", "properties": {}}, "known_limit": "In the comparison with measurements, six of the seven contacts on Ge whose electron barriers were calculated under 0.35 eV measure 0.49 to 0.60 eV. So a low calculated electron barrier on Ge, or a high one for holes, is probably not a real contact's.", "notes": ["every interface is clean and at 0 K; the search lets the outer 3 to 4 Å of each crystal mix, which for a reactive metal can take up most or all of the contact, as that may be only 11 Å thick", "the search is short and can miss the lowest arrangement, and the barriers have no image lowering or band bending", "the k-mesh is shifted to leave out the zone's centre, so states at a band's very edge aren't sampled; a negative barrier means that the Fermi level lies in the band, and its size is rough", "VASP supplied the band edges' small steps from the k-mesh to the true extrema, and the spin–orbit shift"], "caution": "Some of these results are doubtful; see the notes after them.", "electron_barrier_eV": 0.5, "hole_barrier_eV": 0.15, "hse06_band_gap_eV": 0.65, "interface_energy_J_per_m2": -0.28, "interface_energy_with_no_reservoir_J_per_m2": 0.22, "values_are": "means over the cells", "cells_without_a_result": 0, "barrier_standard_error_eV": 0.07, "barrier_standard_error_is": "from the 0.14 eV by which such a contact's cells usually scatter", "chemical_potentials_against_the_elements_eV": {"Ge": 0.0, "Sc": -1.31, "Rh": -0.44}, "cells": [{"contact_face": "(100)", "contact_strains_percent": [3.0, 3.0], "area_angstrom2": 64.4, "formula": "Ge71Rh36Sc17", "electron_barrier_eV": 0.39, "hole_barrier_eV": 0.26, "interface_energy_J_per_m2": -0.47, "rough_electron_barriers_at_the_semiconductors_upper_and_lower_faces_from_the_field_in_its_middle_eV": [0.22, 0.57], "depth_of_the_deepest_atom_whose_bonding_differs_from_the_bulks_angstrom": 4.2, "k_mesh": [4, 4, 1], "largest_force_eV_per_angstrom": 0.078, "relaxation_settled": true, "thickest_mixed_layer_angstrom": 3.2, "contact_atoms": 53, "contact_atoms_over_3.6_angstrom_from_the_semiconductors": 21, "structure_from_the_learned_potential": {"lattice_angstrom": [[8.027, 0.0, 0.0], [0.0, 8.027, 0.0], [-2.021, 3.83, 37.089]], "species": ["Rh", "Rh", "Rh", "Rh", "Rh", "Rh", "Rh", "Rh", "Ge", "Ge", "Sc", "Sc", "Sc", "Sc", "Rh", "Rh", "Ge", "Ge", "Ge", "Ge", "Ge", "Rh", "Ge", "Ge", "Ge", "Ge", "Ge", "Ge", "Ge", "Ge", "Ge", "Ge", "Ge", "Ge", "Ge", "Ge", "Ge", "Ge", "Ge", "Ge", "Ge", "Ge", "Ge", "Ge", "Ge", "Ge", "Ge", "Ge", "Ge", "Ge", "Ge", "Ge", "Ge", "Ge", "Ge", "Ge", "Ge", "Ge", "Ge", "Ge", "Ge", "Ge", "Ge", "Ge", "Ge", "Ge", "Ge", "Ge", "Ge", "Ge", "Ge", "Ge", "Ge", "Ge", "Ge", "Ge", "Ge", "Ge", "Sc", "Ge", "Ge", "Ge", "Ge", "Ge", "Rh", "Sc", "Sc", "Sc", "Sc", "Ge", "Ge", "Ge", "Rh", "Rh", "Rh", "Rh", "Rh", "Rh", "Rh", "Rh", "Sc", "Sc", "Sc", "Sc", "Rh", "Rh", "Rh", "Rh", "Rh", "Rh", "Rh", "Rh", "Rh", "Rh", "Rh", "Rh", "Sc", "Sc", "Sc", "Sc", "Rh", "Rh", "Rh", "Rh"], "cartesian_positions_angstrom": [[1.97, 6.065, -14.0], [6.058, 6.064, -14.001], [4.015, 3.932, -13.908], [4.014, 0.183, -13.909], [2.002, 2.048, -13.811], [6.029, 2.048, -13.811], [8.028, 0.127, -13.823], [8.028, 3.966, -13.813], [4.014, 6.065, -12.78], [8.025, 6.066, -12.542], [2.057, 4.062, -12.022], [5.973, 4.062, -12.021], [2.079, 8.041, -11.997], [5.948, 8.041, -11.996], [4.016, 2.086, -11.872], [8.029, 2.024, -11.831], [4.017, 6.167, -10.292], [1.906, 2.026, -10.146], [6.132, 2.026, -10.144], [1.305, 5.938, -9.878], [6.751, 5.942, -9.883], [4.02, 0.542, -9.673], [1.872, 7.976, -8.589], [6.168, 7.972, -8.59], [1.954, 3.94, -8.558], [6.088, 3.945, -8.562], [4.021, 4.023, -7.196], [4.022, -0.001, -7.154], [8.032, 3.964, -7.072], [8.035, 0.073, -7.019], [4.014, 6.009, -5.728], [4.015, 2.02, -5.726], [0.002, 6.012, -5.688], [0.0, 2.039, -5.612], [6.02, 2.007, -4.257], [6.02, 6.02, -4.257], [2.007, 2.007, -4.257], [2.007, 6.02, -4.257], [6.02, 4.013, -2.838], [6.02, 8.027, -2.838], [2.007, 4.013, -2.838], [2.007, 8.027, -2.838], [0.0, 0.0, -1.419], [0.0, 4.013, -1.419], [4.013, 0.0, -1.419], [4.013, 4.013, -1.419], [0.0, 2.007, 0.0], [0.0, 6.02, 0.0], [4.013, 2.007, 0.0], [4.013, 6.02, 0.0], [2.007, 6.02, 1.419], [2.007, 2.007, 1.419], [6.02, 6.02, 1.419], [6.02, 2.007, 1.419], [2.007, 8.027, 2.838], [2.007, 4.013, 2.838], [6.02, 8.027, 2.838], [6.02, 4.013, 2.838], [4.013, 4.013, 4.257], [4.013, 0.0, 4.257], [8.027, 4.013, 4.257], [8.027, 0.0, 4.257], [4.033, 6.008, 5.671], [4.029, 2.021, 5.698], [7.998, 6.008, 5.671], [8.003, 2.02, 5.698], [2.001, 5.952, 7.025], [2.001, 2.044, 7.075], [6.015, 6.018, 7.158], [6.016, 2.05, 7.204], [2.003, 7.983, 8.323], [1.997, 4.027, 8.549], [6.016, 8.026, 8.609], [6.014, 4.059, 8.703], [3.847, 8.025, 9.903], [0.158, 8.022, 9.904], [3.934, 4.041, 10.104], [0.063, 4.043, 10.111], [6.019, 6.366, 11.239], [0.399, 1.933, 11.453], [3.592, 1.936, 11.452], [3.253, 6.081, 11.48], [0.765, 6.082, 11.489], [6.008, 1.25, 11.986], [1.996, 1.886, 13.382], [3.943, 3.862, 13.657], [0.044, 3.859, 13.658], [3.976, 7.937, 13.709], [0.011, 7.939, 13.71], [6.01, 5.888, 14.0], [1.99, 5.896, 14.314], [6.007, 1.855, 14.394], [1.995, 3.79, 15.506], [1.995, 7.989, 15.529], [6.007, 3.94, 15.547], [3.894, 1.885, 15.54], [0.094, 1.884, 15.541], [4.061, 5.884, 15.584], [7.952, 5.884, 15.59], [6.008, 7.819, 15.653], [8.024, 3.861, 17.499], [8.037, 7.909, 17.513], [3.99, 3.86, 17.498], [3.977, 7.909, 17.512], [1.995, 5.879, 17.431], [1.994, 1.878, 17.541], [6.006, 5.857, 17.552], [6.008, 1.88, 17.447], [1.994, 3.886, 19.386], [1.994, 7.886, 19.392], [6.007, 3.856, 19.387], [6.007, 7.9, 19.379], [8.023, 5.882, 19.37], [8.005, 1.875, 19.398], [3.993, 5.882, 19.37], [4.01, 1.875, 19.398], [7.995, 3.922, 21.274], [7.994, 7.847, 21.272], [4.019, 3.922, 21.275], [4.02, 7.846, 21.272], [1.994, 5.887, 21.246], [1.994, 1.882, 21.262], [6.008, 5.882, 21.295], [6.007, 1.864, 21.261]]}, "structure_relaxed_in_r2scan": {"lattice_angstrom": [[8.027, 0.0, 0.0], [0.0, 8.027, 0.0], [-2.019, 3.84, 37.135]], "species": ["Rh", "Rh", "Rh", "Rh", "Rh", "Rh", "Rh", "Rh", "Ge", "Ge", "Sc", "Sc", "Sc", "Sc", "Rh", "Rh", "Ge", "Ge", "Ge", "Ge", "Ge", "Rh", "Ge", "Ge", "Ge", "Ge", "Ge", "Ge", "Ge", "Ge", "Ge", "Ge", "Ge", "Ge", "Ge", "Ge", "Ge", "Ge", "Ge", "Ge", "Ge", "Ge", "Ge", "Ge", "Ge", "Ge", "Ge", "Ge", "Ge", "Ge", "Ge", "Ge", "Ge", "Ge", "Ge", "Ge", "Ge", "Ge", "Ge", "Ge", "Ge", "Ge", "Ge", "Ge", "Ge", "Ge", "Ge", "Ge", "Ge", "Ge", "Ge", "Ge", "Ge", "Ge", "Ge", "Ge", "Ge", "Ge", "Sc", "Ge", "Ge", "Ge", "Ge", "Ge", "Rh", "Sc", "Sc", "Sc", "Sc", "Ge", "Ge", "Ge", "Rh", "Rh", "Rh", "Rh", "Rh", "Rh", "Rh", "Rh", "Sc", "Sc", "Sc", "Sc", "Rh", "Rh", "Rh", "Rh", "Rh", "Rh", "Rh", "Rh", "Rh", "Rh", "Rh", "Rh", "Sc", "Sc", "Sc", "Sc", "Rh", "Rh", "Rh", "Rh"], "cartesian_positions_angstrom": [[1.974, 6.048, -14.06], [6.054, 6.047, -14.062], [4.014, 3.929, -13.96], [4.014, 0.153, -13.981], [2.004, 2.032, -13.843], [6.024, 2.032, -13.842], [8.027, 0.112, -13.844], [8.027, 3.951, -13.825], [4.014, 6.057, -12.864], [8.025, 6.055, -12.633], [2.08, 4.04, -12.07], [5.947, 4.04, -12.07], [2.098, 8.056, -12.053], [5.929, 8.057, -12.054], [4.014, 2.064, -11.892], [8.029, 2.01, -11.832], [4.02, 6.148, -10.381], [1.91, 2.042, -10.148], [6.123, 2.042, -10.149], [1.361, 5.94, -9.896], [6.687, 5.94, -9.905], [4.017, 0.487, -9.67], [1.871, 7.992, -8.575], [6.165, 7.99, -8.582], [1.951, 3.925, -8.533], [6.082, 3.927, -8.538], [4.018, 4.014, -7.174], [4.019, 0.025, -7.146], [8.028, 3.967, -7.059], [8.029, 0.071, -7.021], [4.014, 6.017, -5.731], [4.014, 2.023, -5.71], [0.0, 6.01, -5.683], [0.0, 2.036, -5.613], [6.02, 2.007, -4.257], [6.02, 6.02, -4.257], [2.007, 2.007, -4.257], [2.007, 6.02, -4.257], [6.02, 4.013, -2.838], [6.02, 8.027, -2.838], [2.007, 4.013, -2.838], [2.007, 8.027, -2.838], [0.0, 0.0, -1.419], [0.0, 4.013, -1.419], [4.013, 0.0, -1.419], [4.013, 4.013, -1.419], [0.0, 2.007, 0.0], [0.0, 6.02, 0.0], [4.013, 2.007, 0.0], [4.013, 6.02, 0.0], [2.007, 6.02, 1.419], [2.007, 2.007, 1.419], [6.02, 6.02, 1.419], [6.02, 2.007, 1.419], [2.007, 8.027, 2.838], [2.007, 4.013, 2.838], [6.02, 8.027, 2.838], [6.02, 4.013, 2.838], [4.013, 4.013, 4.257], [4.013, 0.0, 4.257], [8.027, 4.013, 4.257], [8.027, 0.0, 4.257], [4.037, 6.006, 5.671], [4.028, 2.021, 5.688], [7.998, 6.006, 5.671], [8.007, 2.021, 5.688], [2.004, 5.954, 7.017], [2.004, 2.051, 7.065], [6.017, 6.012, 7.158], [6.017, 2.057, 7.174], [2.002, 7.988, 8.31], [2.002, 4.029, 8.539], [6.016, 8.047, 8.576], [6.016, 4.046, 8.691], [3.85, 8.061, 9.88], [0.153, 8.06, 9.879], [3.927, 4.045, 10.096], [0.077, 4.046, 10.096], [6.013, 6.459, 11.26], [0.403, 1.938, 11.456], [3.595, 1.938, 11.457], [3.238, 6.105, 11.479], [0.762, 6.105, 11.482], [6.012, 1.278, 11.999], [1.998, 1.878, 13.375], [3.955, 3.862, 13.705], [0.037, 3.86, 13.704], [4.008, 7.915, 13.751], [-0.016, 7.916, 13.751], [6.01, 5.875, 14.039], [1.996, 5.902, 14.337], [6.009, 1.835, 14.445], [1.996, 3.802, 15.532], [1.996, 7.979, 15.565], [6.009, 3.934, 15.584], [3.883, 1.879, 15.555], [0.108, 1.879, 15.554], [4.049, 5.878, 15.637], [7.969, 5.878, 15.636], [6.009, 7.801, 15.694], [8.033, 3.825, 17.507], [8.054, 7.936, 17.524], [3.984, 3.825, 17.507], [3.963, 7.936, 17.524], [1.996, 5.87, 17.467], [1.996, 1.873, 17.581], [6.009, 5.857, 17.621], [6.008, 1.876, 17.459], [1.995, 3.892, 19.411], [1.995, 7.872, 19.42], [6.009, 3.83, 19.386], [6.008, 7.921, 19.378], [8.043, 5.876, 19.335], [7.996, 1.87, 19.44], [3.975, 5.876, 19.335], [4.021, 1.87, 19.44], [7.978, 3.949, 21.282], [7.976, 7.804, 21.286], [4.038, 3.949, 21.281], [4.041, 7.803, 21.286], [1.995, 5.887, 21.27], [1.994, 1.874, 21.251], [6.009, 5.874, 21.328], [6.009, 1.852, 21.285]]}}, {"contact_face": "(111)", "contact_strains_percent": [3.0, -0.9], "area_angstrom2": 80.5, "formula": "Ge83Rh48Sc21", "electron_barrier_eV": 0.45, "hole_barrier_eV": 0.2, "interface_energy_J_per_m2": -0.33, "k_mesh": [6, 2, 1], "largest_force_eV_per_angstrom": 0.062, "relaxation_settled": true, "thickest_mixed_layer_angstrom": 2.9, "contact_atoms": 69, "contact_atoms_over_3.6_angstrom_from_the_semiconductors": 28, "structure_from_the_learned_potential": {"lattice_angstrom": [[4.013, 4.013, 0.0], [-12.04, 8.027, 0.0], [-1.626, 2.031, 36.175]], "species": ["Sc", "Rh", "Rh", "Rh", "Rh", "Rh", "Rh", "Rh", "Sc", "Rh", "Sc", "Rh", "Ge", "Ge", "Sc", "Sc", "Sc", "Rh", "Rh", "Rh", "Rh", "Rh", "Rh", "Rh", "Ge", "Ge", "Ge", "Ge", "Ge", "Ge", "Rh", "Sc", "Ge", "Ge", "Ge", "Ge", "Ge", "Ge", "Ge", "Ge", "Ge", "Ge", "Ge", "Ge", "Ge", "Ge", "Ge", "Ge", "Ge", "Ge", "Ge", "Ge", "Ge", "Ge", "Ge", "Ge", "Ge", "Ge", "Ge", "Ge", "Ge", "Ge", "Ge", "Ge", "Ge", "Ge", "Ge", "Ge", "Ge", "Ge", "Ge", "Ge", "Ge", "Ge", "Ge", "Ge", "Ge", "Ge", "Ge", "Ge", "Ge", "Ge", "Ge", "Ge", "Ge", "Ge", "Ge", "Ge", "Ge", "Ge", "Ge", "Ge", "Ge", "Ge", "Ge", "Ge", "Ge", "Ge", "Ge", "Ge", "Sc", "Ge", "Ge", "Ge", "Sc", "Rh", "Rh", "Rh", "Sc", "Rh", "Sc", "Sc", "Ge", "Ge", "Ge", "Ge", "Rh", "Rh", "Rh", "Rh", "Rh", "Rh", "Rh", "Rh", "Sc", "Rh", "Sc", "Sc", "Rh", "Rh", "Rh", "Sc", "Sc", "Sc", "Rh", "Rh", "Rh", "Rh", "Rh", "Rh", "Rh", "Rh", "Rh", "Sc", "Sc", "Sc", "Rh", "Rh", "Rh", "Rh", "Rh", "Rh"], "cartesian_positions_angstrom": [[-10.506, 8.451, -14.947], [-1.062, 1.182, -14.902], [-7.845, 7.731, -14.868], [-7.207, 5.064, -14.831], [-8.493, 10.436, -14.827], [-2.514, 6.396, -14.772], [0.839, 3.049, -14.884], [-5.836, 9.751, -14.851], [0.2, 5.753, -14.786], [-1.769, 3.801, -14.782], [-5.161, 7.069, -14.778], [-4.515, 4.441, -14.808], [2.13, 3.938, -13.08], [-9.25, 7.078, -12.769], [-2.084, 7.963, -12.696], [-7.286, 9.114, -12.668], [-0.599, 2.665, -12.579], [-6.787, 6.56, -12.524], [-1.409, 5.335, -12.415], [-3.302, 3.408, -12.68], [-9.82, 9.703, -12.346], [-4.727, 8.638, -12.425], [-7.654, 11.719, -12.28], [-4.04, 5.896, -12.121], [0.786, 5.32, -11.504], [-5.431, 7.134, -10.598], [-11.127, 9.175, -10.363], [-7.723, 5.686, -10.422], [-8.568, 10.45, -10.331], [-2.315, 6.086, -10.246], [-6.109, 10.131, -10.19], [-3.956, 3.86, -10.283], [-1.547, 1.978, -9.747], [2.22, 3.861, -8.545], [-2.291, 8.199, -8.774], [-6.042, 8.364, -8.55], [-10.139, 7.826, -8.502], [-1.92, 4.15, -8.497], [-4.11, 4.038, -7.213], [-8.058, 8.043, -7.17], [0.13, 4.013, -7.146], [-4.074, 8.051, -7.096], [4.043, 3.969, -6.955], [0.003, 2.022, -5.666], [-8.017, 6.055, -5.698], [-8.029, 9.973, -5.642], [0.01, 6.048, -5.725], [-4.03, 6.017, -5.713], [-6.02, 10.033, -4.257], [-2.007, 6.02, -4.257], [-6.02, 6.02, -4.257], [2.007, 2.007, -4.257], [-2.007, 2.007, -4.257], [-10.033, 8.027, -2.838], [-2.007, 8.027, -2.838], [-6.02, 8.027, -2.838], [2.007, 4.013, -2.838], [-2.007, 4.013, -2.838], [-4.013, 8.027, -1.419], [0.0, 4.013, -1.419], [-4.013, 4.013, -1.419], [-8.027, 8.027, -1.419], [4.013, 4.013, -1.419], [-8.027, 6.02, 0.0], [0.0, 6.02, 0.0], [-4.013, 6.02, 0.0], [-8.027, 10.033, 0.0], [0.0, 2.007, 0.0], [-2.007, 6.02, 1.419], [2.007, 2.007, 1.419], [-2.007, 2.007, 1.419], [-6.02, 6.02, 1.419], [-6.02, 10.033, 1.419], [-2.007, 8.027, 2.838], [2.007, 4.013, 2.838], [-2.007, 4.013, 2.838], [-6.02, 8.027, 2.838], [-10.033, 8.027, 2.838], [0.0, 4.013, 4.257], [-8.027, 8.027, 4.257], [4.013, 4.013, 4.257], [-4.013, 4.013, 4.257], [-4.013, 8.027, 4.257], [0.052, 6.014, 5.696], [-8.045, 10.047, 5.694], [-0.065, 2.007, 5.745], [-3.962, 6.015, 5.704], [-8.075, 6.018, 5.601], [-6.092, 5.909, 6.959], [-5.999, 10.108, 7.073], [1.986, 2.114, 7.12], [-1.912, 5.985, 7.143], [-2.063, 1.996, 7.283], [-6.121, 7.925, 8.299], [-2.03, 8.029, 8.534], [-10.043, 8.185, 8.578], [-1.989, 4.06, 8.69], [1.956, 3.962, 8.765], [-4.153, 7.345, 9.737], [-4.058, 4.732, 9.981], [-5.487, 9.91, 10.038], [-7.904, 8.294, 10.041], [-8.007, 11.989, 10.188], [-0.102, 3.647, 10.261], [-6.593, 4.817, 11.414], [-7.472, 10.069, 11.766], [-0.479, 1.744, 11.829], [-7.39, 7.272, 12.164], [0.805, 5.518, 12.306], [-4.094, 4.2, 12.348], [-10.002, 8.541, 12.378], [-4.746, 6.883, 12.544], [-1.996, 6.35, 12.549], [-1.626, 3.842, 12.583], [-5.08, 9.678, 12.7], [2.879, 3.459, 12.798], [-11.47, 7.864, 14.509], [-0.786, 5.224, 14.524], [-6.251, 6.469, 14.609], [-9.512, 9.838, 14.575], [-4.22, 8.466, 14.649], [-3.487, 5.864, 14.627], [-8.896, 7.172, 14.606], [-2.861, 3.159, 14.621], [-0.102, 2.519, 14.609], [1.833, 4.596, 14.615], [-6.937, 9.089, 14.658], [-5.51, 3.927, 14.789], [-1.674, 2.05, 16.83], [-8.405, 8.707, 16.873], [-3.057, 7.383, 16.914], [3.007, 3.377, 16.824], [-7.737, 6.038, 16.896], [-2.355, 4.726, 16.849], [0.98, 1.359, 16.822], [-5.726, 8.028, 16.88], [-0.349, 6.716, 16.895], [0.335, 4.051, 16.806], [-6.391, 10.706, 16.836], [-5.043, 5.4, 16.937], [1.47, 2.904, 19.053], [-5.263, 9.57, 19.115], [-3.897, 4.257, 19.127], [-9.943, 8.238, 19.071], [-4.581, 6.924, 19.146], [0.806, 5.579, 19.08], [-7.921, 10.242, 19.086], [-6.591, 4.909, 19.166], [-1.197, 3.576, 19.008], [-0.554, 0.876, 19.071], [-7.27, 7.579, 19.124], [-1.883, 6.256, 19.121]]}, "structure_relaxed_in_r2scan": {"lattice_angstrom": [[4.013, 4.013, 0.0], [-12.04, 8.027, 0.0], [-1.645, 2.021, 36.136]], "species": ["Sc", "Rh", "Rh", "Rh", "Rh", "Rh", "Rh", "Rh", "Sc", "Rh", "Sc", "Rh", "Ge", "Ge", "Sc", "Sc", "Sc", "Rh", "Rh", "Rh", "Rh", "Rh", "Rh", "Rh", "Ge", "Ge", "Ge", "Ge", "Ge", "Ge", "Rh", "Sc", "Ge", "Ge", "Ge", "Ge", "Ge", "Ge", "Ge", "Ge", "Ge", "Ge", "Ge", "Ge", "Ge", "Ge", "Ge", "Ge", "Ge", "Ge", "Ge", "Ge", "Ge", "Ge", "Ge", "Ge", "Ge", "Ge", "Ge", "Ge", "Ge", "Ge", "Ge", "Ge", "Ge", "Ge", "Ge", "Ge", "Ge", "Ge", "Ge", "Ge", "Ge", "Ge", "Ge", "Ge", "Ge", "Ge", "Ge", "Ge", "Ge", "Ge", "Ge", "Ge", "Ge", "Ge", "Ge", "Ge", "Ge", "Ge", "Ge", "Ge", "Ge", "Ge", "Ge", "Ge", "Ge", "Ge", "Ge", "Ge", "Sc", "Ge", "Ge", "Ge", "Sc", "Rh", "Rh", "Rh", "Sc", "Rh", "Sc", "Sc", "Ge", "Ge", "Ge", "Ge", "Rh", "Rh", "Rh", "Rh", "Rh", "Rh", "Rh", "Rh", "Sc", "Rh", "Sc", "Sc", "Rh", "Rh", "Rh", "Sc", "Sc", "Sc", "Rh", "Rh", "Rh", "Rh", "Rh", "Rh", "Rh", "Rh", "Rh", "Sc", "Sc", "Sc", "Rh", "Rh", "Rh", "Rh", "Rh", "Rh"], "cartesian_positions_angstrom": [[-10.464, 8.434, -14.932], [-1.014, 1.161, -14.885], [-7.816, 7.749, -14.837], [-7.192, 5.062, -14.815], [-8.465, 10.438, -14.833], [-2.464, 6.403, -14.799], [0.869, 3.029, -14.852], [-5.838, 9.752, -14.816], [0.23, 5.74, -14.769], [-1.724, 3.805, -14.738], [-5.124, 7.07, -14.724], [-4.48, 4.444, -14.796], [2.126, 3.984, -13.046], [-9.228, 7.082, -12.74], [-2.104, 7.949, -12.716], [-7.283, 9.126, -12.616], [-0.568, 2.654, -12.568], [-6.766, 6.562, -12.526], [-1.437, 5.34, -12.403], [-3.303, 3.385, -12.679], [-9.825, 9.736, -12.38], [-4.724, 8.632, -12.411], [-7.646, 11.749, -12.273], [-4.07, 5.865, -12.041], [0.76, 5.308, -11.486], [-5.465, 7.185, -10.585], [-11.118, 9.249, -10.382], [-7.697, 5.682, -10.429], [-8.574, 10.49, -10.348], [-2.304, 6.058, -10.227], [-6.094, 10.12, -10.181], [-3.97, 3.81, -10.32], [-1.576, 1.984, -9.738], [2.206, 3.866, -8.544], [-2.26, 8.169, -8.722], [-6.054, 8.37, -8.525], [-10.163, 7.854, -8.53], [-1.963, 4.144, -8.481], [-4.122, 4.042, -7.177], [-8.084, 8.043, -7.176], [0.113, 3.997, -7.147], [-4.085, 8.035, -7.077], [4.036, 3.964, -6.952], [0.002, 2.014, -5.666], [-8.022, 6.05, -5.694], [-8.031, 9.973, -5.635], [0.004, 6.03, -5.723], [-4.034, 6.016, -5.693], [-6.02, 10.033, -4.257], [-2.007, 6.02, -4.257], [-6.02, 6.02, -4.257], [2.007, 2.007, -4.257], [-2.007, 2.007, -4.257], [-10.033, 8.027, -2.838], [-2.007, 8.027, -2.838], [-6.02, 8.027, -2.838], [2.007, 4.013, -2.838], [-2.007, 4.013, -2.838], [-4.013, 8.027, -1.419], [0.0, 4.013, -1.419], [-4.013, 4.013, -1.419], [-8.027, 8.027, -1.419], [4.013, 4.013, -1.419], [-8.027, 6.02, 0.0], [0.0, 6.02, 0.0], [-4.013, 6.02, 0.0], [-8.027, 10.033, 0.0], [0.0, 2.007, 0.0], [-2.007, 6.02, 1.419], [2.007, 2.007, 1.419], [-2.007, 2.007, 1.419], [-6.02, 6.02, 1.419], [-6.02, 10.033, 1.419], [-2.007, 8.027, 2.838], [2.007, 4.013, 2.838], [-2.007, 4.013, 2.838], [-6.02, 8.027, 2.838], [-10.033, 8.027, 2.838], [0.0, 4.013, 4.257], [-8.027, 8.027, 4.257], [4.013, 4.013, 4.257], [-4.013, 4.013, 4.257], [-4.013, 8.027, 4.257], [0.051, 6.013, 5.686], [-8.036, 10.046, 5.68], [-0.058, 2.009, 5.732], [-3.958, 6.016, 5.703], [-8.056, 6.024, 5.601], [-6.076, 5.925, 6.973], [-5.989, 10.1, 7.063], [1.998, 2.114, 7.085], [-1.912, 5.982, 7.135], [-2.054, 1.992, 7.264], [-6.098, 7.944, 8.317], [-2.012, 8.034, 8.515], [-10.039, 8.188, 8.536], [-1.987, 4.052, 8.687], [1.982, 3.955, 8.735], [-4.094, 7.346, 9.719], [-4.084, 4.741, 9.958], [-5.441, 9.946, 10.041], [-7.905, 8.37, 10.026], [-7.976, 11.996, 10.142], [-0.064, 3.632, 10.254], [-6.623, 4.791, 11.549], [-7.452, 10.109, 11.754], [-0.459, 1.706, 11.809], [-7.438, 7.267, 12.112], [0.788, 5.531, 12.338], [-4.064, 4.224, 12.324], [-10.025, 8.558, 12.403], [-4.785, 6.896, 12.527], [-2.063, 6.292, 12.567], [-1.603, 3.794, 12.566], [-5.109, 9.695, 12.728], [2.833, 3.448, 12.779], [-11.505, 7.837, 14.508], [-0.801, 5.2, 14.499], [-6.266, 6.464, 14.561], [-9.519, 9.839, 14.583], [-4.214, 8.474, 14.63], [-3.525, 5.876, 14.635], [-8.917, 7.198, 14.626], [-2.866, 3.166, 14.612], [-0.108, 2.486, 14.61], [1.828, 4.574, 14.633], [-6.954, 9.081, 14.673], [-5.517, 3.922, 14.776], [-1.677, 2.05, 16.822], [-8.394, 8.714, 16.896], [-3.049, 7.387, 16.899], [3.004, 3.37, 16.83], [-7.731, 6.042, 16.876], [-2.362, 4.726, 16.827], [0.982, 1.352, 16.82], [-5.72, 8.015, 16.872], [-0.364, 6.713, 16.883], [0.317, 4.027, 16.789], [-6.403, 10.682, 16.831], [-5.04, 5.391, 16.928], [1.467, 2.9, 19.039], [-5.265, 9.559, 19.093], [-3.902, 4.228, 19.105], [-9.967, 8.234, 19.074], [-4.569, 6.908, 19.125], [0.804, 5.559, 19.051], [-7.914, 10.225, 19.082], [-6.589, 4.914, 19.146], [-1.21, 3.576, 18.984], [-0.562, 0.876, 19.056], [-7.27, 7.582, 19.122], [-1.878, 6.251, 19.098]]}}, {"contact_face": "(100)", "contact_strains_percent": [3.0, 3.0], "area_angstrom2": 80.5, "formula": "Ge86Rh57Sc20", "electron_barrier_eV": 0.58, "hole_barrier_eV": 0.08, "interface_energy_J_per_m2": -0.28, "depth_of_the_deepest_atom_whose_bonding_differs_from_the_bulks_angstrom": 4.1, "k_mesh": [4, 4, 1], "largest_force_eV_per_angstrom": 0.079, "relaxation_settled": true, "thickest_mixed_layer_angstrom": 3.5, "contact_atoms": 77, "contact_atoms_over_3.6_angstrom_from_the_semiconductors": 40, "structure_from_the_learned_potential": {"lattice_angstrom": [[4.013, 8.027, 0.0], [-8.027, 4.013, 0.0], [3.763, -0.169, 38.325]], "species": ["Sc", "Rh", "Rh", "Sc", "Sc", "Rh", "Rh", "Sc", "Sc", "Rh", "Ge", "Ge", "Ge", "Rh", "Ge", "Rh", "Ge", "Ge", "Rh", "Rh", "Rh", "Rh", "Rh", "Ge", "Ge", "Ge", "Ge", "Ge", "Ge", "Ge", "Ge", "Ge", "Ge", "Ge", "Ge", "Ge", "Ge", "Ge", "Ge", "Ge", "Ge", "Ge", "Ge", "Ge", "Ge", "Ge", "Ge", "Ge", "Ge", "Ge", "Ge", "Ge", "Ge", "Ge", "Ge", "Ge", "Ge", "Ge", "Ge", "Ge", "Ge", "Ge", "Ge", "Ge", "Ge", "Ge", "Ge", "Ge", "Ge", "Ge", "Ge", "Ge", "Ge", "Ge", "Ge", "Ge", "Ge", "Ge", "Ge", "Ge", "Ge", "Ge", "Ge", "Ge", "Ge", "Ge", "Ge", "Ge", "Ge", "Ge", "Ge", "Ge", "Ge", "Ge", "Rh", "Ge", "Ge", "Ge", "Ge", "Ge", "Ge", "Ge", "Rh", "Rh", "Rh", "Rh", "Sc", "Sc", "Sc", "Sc", "Sc", "Ge", "Ge", "Rh", "Rh", "Rh", "Rh", "Rh", "Rh", "Rh", "Rh", "Rh", "Rh", "Sc", "Sc", "Sc", "Sc", "Sc", "Rh", "Rh", "Rh", "Rh", "Rh", "Rh", "Rh", "Rh", "Rh", "Rh", "Rh", "Rh", "Rh", "Rh", "Rh", "Sc", "Sc", "Sc", "Sc", "Sc", "Rh", "Rh", "Rh", "Rh", "Rh", "Rh", "Rh", "Rh", "Rh", "Rh", "Rh", "Rh", "Rh", "Rh", "Rh"], "cartesian_positions_angstrom": [[-5.274, 9.468, -14.671], [-2.549, 8.916, -14.608], [-3.283, 3.256, -14.581], [-0.534, 2.81, -14.534], [-2.861, 5.945, -14.498], [3.098, 8.135, -14.571], [-0.036, 5.64, -14.536], [0.299, 8.454, -14.492], [-6.085, 3.89, -14.379], [-5.678, 6.725, -14.273], [-3.983, 7.925, -12.738], [1.098, 4.284, -12.647], [-1.944, 9.735, -12.472], [-2.255, 1.527, -12.44], [-0.78, 6.438, -12.424], [-1.53, 4.182, -12.216], [-3.862, 3.39, -12.258], [3.777, 7.916, -12.309], [1.746, 6.601, -12.26], [0.445, 2.17, -11.765], [-4.09, 5.759, -11.715], [-6.088, 3.801, -11.224], [-2.056, 7.881, -10.884], [0.387, 8.298, -10.962], [-1.395, 2.158, -10.196], [-2.298, 5.556, -10.195], [-5.858, 6.132, -10.119], [2.485, 6.052, -9.982], [-3.024, 10.013, -9.843], [-6.045, 4.026, -8.614], [2.029, 8.123, -8.666], [-5.977, 8.061, -8.575], [-1.97, 3.889, -8.497], [-2.076, 8.048, -8.46], [-0.016, 0.06, -7.134], [-4.041, 3.939, -7.154], [0.049, 4.053, -7.125], [0.035, 8.065, -7.17], [-4.058, 7.992, -7.047], [-0.004, 10.014, -5.675], [-4.019, 5.958, -5.687], [-4.017, 10.062, -5.691], [0.009, 2.041, -5.682], [0.006, 6.068, -5.704], [2.007, 6.02, -4.257], [-2.007, 2.007, -4.257], [-2.007, 6.02, -4.257], [-2.007, 10.033, -4.257], [-6.02, 6.02, -4.257], [2.007, 8.027, -2.838], [-2.007, 4.013, -2.838], [-2.007, 8.027, -2.838], [-6.02, 4.013, -2.838], [-6.02, 8.027, -2.838], [-4.013, 8.027, -1.419], [0.0, 0.0, -1.419], [0.0, 4.013, -1.419], [0.0, 8.027, -1.419], [-4.013, 4.013, -1.419], [-4.013, 10.033, 0.0], [0.0, 2.007, 0.0], [0.0, 6.02, 0.0], [0.0, 10.033, 0.0], [-4.013, 6.02, 0.0], [-2.007, 6.02, 1.419], [-2.007, 10.033, 1.419], [-6.02, 6.02, 1.419], [2.007, 6.02, 1.419], [-2.007, 2.007, 1.419], [-2.007, 8.027, 2.838], [-6.02, 4.013, 2.838], [-6.02, 8.027, 2.838], [2.007, 8.027, 2.838], [-2.007, 4.013, 2.838], [0.0, 4.013, 4.257], [0.0, 8.027, 4.257], [-4.013, 4.013, 4.257], [-4.013, 8.027, 4.257], [0.0, 0.0, 4.257], [-0.067, 6.013, 5.703], [0.001, 10.031, 5.687], [-3.97, 6.04, 5.722], [-3.934, 10.013, 5.709], [-0.076, 2.013, 5.65], [-6.086, 6.068, 6.965], [2.007, 5.921, 6.979], [-2.049, 1.953, 7.137], [-1.913, 10.053, 7.212], [-2.008, 6.104, 7.278], [2.001, 7.844, 8.392], [-5.949, 4.203, 8.452], [1.913, 3.978, 8.444], [-2.144, 3.455, 9.117], [-1.863, 8.61, 9.278], [-1.954, 5.871, 9.644], [-3.974, 11.795, 9.739], [-4.181, 7.549, 9.902], [0.331, 7.485, 10.194], [-4.34, 5.006, 10.238], [0.182, 4.435, 10.245], [-3.976, 2.265, 10.563], [-0.912, 1.881, 10.75], [-3.57, 9.654, 10.864], [1.246, 8.835, 12.261], [-5.043, 3.846, 12.308], [0.425, 3.161, 12.393], [-1.558, 9.114, 12.508], [-4.871, 6.719, 12.526], [-2.323, 3.617, 12.512], [0.875, 5.976, 12.54], [-7.828, 4.267, 12.567], [-1.946, 6.322, 13.05], [-4.375, 9.566, 13.127], [-1.151, 1.922, 14.309], [-0.276, 7.598, 14.345], [-6.361, 5.533, 14.35], [-3.633, 5.09, 14.351], [2.431, 7.247, 14.352], [-3.912, 2.313, 14.344], [2.003, 4.289, 14.386], [-2.621, 10.778, 14.385], [-0.696, 4.684, 14.379], [-3.154, 7.929, 14.43], [0.066, 0.328, 16.275], [-2.348, 3.514, 16.263], [-4.766, 6.723, 16.292], [0.871, 5.956, 16.272], [-1.507, 9.152, 16.296], [-4.354, 9.585, 16.249], [1.282, 8.793, 16.285], [-5.137, 3.92, 16.307], [0.444, 3.076, 16.282], [-1.923, 6.297, 16.244], [2.471, 7.145, 18.161], [-3.935, 2.331, 18.196], [-6.362, 5.533, 18.179], [-0.729, 4.723, 18.145], [-3.144, 7.949, 18.136], [-2.747, 10.755, 18.176], [-1.147, 1.924, 18.183], [-3.531, 5.134, 18.154], [2.068, 4.336, 18.146], [-0.327, 7.539, 18.154], [0.032, 0.326, 20.047], [-2.318, 3.552, 20.058], [-4.739, 6.738, 20.032], [0.864, 5.928, 20.046], [-1.532, 9.141, 20.05], [-4.35, 9.527, 20.046], [1.261, 8.73, 20.084], [-5.134, 3.937, 20.06], [0.459, 3.146, 20.063], [-1.936, 6.333, 20.026], [2.455, 7.113, 21.951], [-3.884, 2.401, 21.932], [-6.379, 5.518, 21.894], [-0.762, 4.765, 21.998], [-3.129, 7.903, 21.921], [-2.787, 10.778, 21.89], [-1.148, 1.955, 21.983], [-3.505, 5.16, 21.976], [2.096, 4.314, 21.924], [-0.358, 7.486, 21.947]]}, "structure_relaxed_in_r2scan": {"lattice_angstrom": [[4.013, 8.027, 0.0], [-8.027, 4.013, 0.0], [3.778, -0.145, 38.278]], "species": ["Sc", "Rh", "Rh", "Sc", "Sc", "Rh", "Rh", "Sc", "Sc", "Rh", "Ge", "Ge", "Ge", "Rh", "Ge", "Rh", "Ge", "Ge", "Rh", "Rh", "Rh", "Rh", "Rh", "Ge", "Ge", "Ge", "Ge", "Ge", "Ge", "Ge", "Ge", "Ge", "Ge", "Ge", "Ge", "Ge", "Ge", "Ge", "Ge", "Ge", "Ge", "Ge", "Ge", "Ge", "Ge", "Ge", "Ge", "Ge", "Ge", "Ge", "Ge", "Ge", "Ge", "Ge", "Ge", "Ge", "Ge", "Ge", "Ge", "Ge", "Ge", "Ge", "Ge", "Ge", "Ge", "Ge", "Ge", "Ge", "Ge", "Ge", "Ge", "Ge", "Ge", "Ge", "Ge", "Ge", "Ge", "Ge", "Ge", "Ge", "Ge", "Ge", "Ge", "Ge", "Ge", "Ge", "Ge", "Ge", "Ge", "Ge", "Ge", "Ge", "Ge", "Ge", "Rh", "Ge", "Ge", "Ge", "Ge", "Ge", "Ge", "Ge", "Rh", "Rh", "Rh", "Rh", "Sc", "Sc", "Sc", "Sc", "Sc", "Ge", "Ge", "Rh", "Rh", "Rh", "Rh", "Rh", "Rh", "Rh", "Rh", "Rh", "Rh", "Sc", "Sc", "Sc", "Sc", "Sc", "Rh", "Rh", "Rh", "Rh", "Rh", "Rh", "Rh", "Rh", "Rh", "Rh", "Rh", "Rh", "Rh", "Rh", "Rh", "Sc", "Sc", "Sc", "Sc", "Sc", "Rh", "Rh", "Rh", "Rh", "Rh", "Rh", "Rh", "Rh", "Rh", "Rh", "Rh", "Rh", "Rh", "Rh", "Rh"], "cartesian_positions_angstrom": [[-5.297, 9.424, -14.682], [-2.558, 8.877, -14.56], [-3.264, 3.237, -14.558], [-0.506, 2.808, -14.516], [-2.885, 5.931, -14.496], [3.039, 8.11, -14.555], [-0.044, 5.633, -14.502], [0.265, 8.431, -14.487], [-6.102, 3.869, -14.386], [-5.699, 6.703, -14.229], [-3.988, 7.931, -12.72], [1.098, 4.308, -12.594], [-1.968, 9.773, -12.455], [-2.274, 1.557, -12.464], [-0.794, 6.418, -12.387], [-1.552, 4.176, -12.252], [-3.888, 3.429, -12.26], [3.785, 7.944, -12.315], [1.733, 6.641, -12.29], [0.381, 2.206, -11.739], [-4.043, 5.787, -11.681], [-6.091, 3.852, -11.22], [-2.016, 7.93, -10.873], [0.392, 8.323, -10.987], [-1.451, 2.097, -10.141], [-2.261, 5.601, -10.152], [-5.865, 6.169, -10.148], [2.48, 6.053, -9.995], [-3.028, 10.026, -9.823], [-6.052, 3.969, -8.607], [2.065, 8.078, -8.605], [-5.988, 8.065, -8.573], [-1.993, 3.881, -8.487], [-2.043, 8.033, -8.454], [0.012, 0.055, -7.095], [-4.052, 3.942, -7.135], [0.037, 4.037, -7.12], [0.047, 8.063, -7.144], [-4.05, 7.994, -7.064], [-0.002, 10.014, -5.662], [-4.022, 5.971, -5.687], [-4.014, 10.051, -5.684], [0.009, 2.04, -5.671], [0.007, 6.05, -5.7], [2.007, 6.02, -4.257], [-2.007, 2.007, -4.257], [-2.007, 6.02, -4.257], [-2.007, 10.033, -4.257], [-6.02, 6.02, -4.257], [2.007, 8.027, -2.838], [-2.007, 4.013, -2.838], [-2.007, 8.027, -2.838], [-6.02, 4.013, -2.838], [-6.02, 8.027, -2.838], [-4.013, 8.027, -1.419], [0.0, 0.0, -1.419], [0.0, 4.013, -1.419], [0.0, 8.027, -1.419], [-4.013, 4.013, -1.419], [-4.013, 10.033, 0.0], [0.0, 2.007, 0.0], [0.0, 6.02, 0.0], [0.0, 10.033, 0.0], [-4.013, 6.02, 0.0], [-2.007, 6.02, 1.419], [-2.007, 10.033, 1.419], [-6.02, 6.02, 1.419], [2.007, 6.02, 1.419], [-2.007, 2.007, 1.419], [-2.007, 8.027, 2.838], [-6.02, 4.013, 2.838], [-6.02, 8.027, 2.838], [2.007, 8.027, 2.838], [-2.007, 4.013, 2.838], [0.0, 4.013, 4.257], [0.0, 8.027, 4.257], [-4.013, 4.013, 4.257], [-4.013, 8.027, 4.257], [0.0, 0.0, 4.257], [-0.06, 6.013, 5.7], [-0.0, 10.028, 5.678], [-3.968, 6.041, 5.713], [-3.939, 10.018, 5.697], [-0.067, 2.012, 5.64], [-6.079, 6.063, 6.949], [2.018, 5.918, 6.973], [-2.041, 1.923, 7.114], [-1.917, 10.052, 7.195], [-2.009, 6.16, 7.287], [2.017, 7.832, 8.402], [-5.959, 4.195, 8.44], [1.911, 3.977, 8.44], [-2.149, 3.413, 9.111], [-1.846, 8.563, 9.257], [-1.956, 5.811, 9.647], [-3.952, 11.801, 9.761], [-4.167, 7.506, 9.889], [0.354, 7.486, 10.215], [-4.362, 4.977, 10.232], [0.205, 4.458, 10.248], [-3.972, 2.276, 10.592], [-0.908, 1.906, 10.76], [-3.62, 9.616, 10.841], [1.244, 8.834, 12.273], [-5.031, 3.858, 12.32], [0.42, 3.189, 12.397], [-1.602, 9.1, 12.471], [-4.878, 6.72, 12.508], [-2.317, 3.63, 12.556], [0.868, 5.98, 12.55], [-7.836, 4.294, 12.586], [-1.936, 6.32, 13.036], [-4.373, 9.579, 13.134], [-1.163, 1.925, 14.303], [-0.282, 7.613, 14.334], [-6.357, 5.555, 14.332], [-3.63, 5.111, 14.352], [2.418, 7.258, 14.344], [-3.935, 2.312, 14.327], [1.993, 4.302, 14.383], [-2.615, 10.788, 14.375], [-0.688, 4.692, 14.394], [-3.156, 7.926, 14.408], [0.071, 0.338, 16.246], [-2.353, 3.515, 16.234], [-4.771, 6.728, 16.279], [0.869, 5.968, 16.272], [-1.507, 9.15, 16.28], [-4.351, 9.586, 16.256], [1.28, 8.789, 16.3], [-5.136, 3.928, 16.318], [0.443, 3.09, 16.31], [-1.928, 6.313, 16.257], [2.472, 7.143, 18.152], [-3.925, 2.343, 18.17], [-6.366, 5.524, 18.171], [-0.734, 4.73, 18.139], [-3.146, 7.95, 18.13], [-2.747, 10.768, 18.164], [-1.148, 1.927, 18.16], [-3.525, 5.133, 18.153], [2.057, 4.332, 18.143], [-0.322, 7.544, 18.156], [0.028, 0.333, 20.05], [-2.314, 3.544, 20.048], [-4.742, 6.738, 20.029], [0.861, 5.931, 20.044], [-1.522, 9.142, 20.048], [-4.36, 9.534, 20.004], [1.272, 8.744, 20.061], [-5.13, 3.933, 20.039], [0.459, 3.144, 20.036], [-1.934, 6.33, 20.01], [2.446, 7.11, 21.94], [-3.878, 2.403, 21.946], [-6.366, 5.53, 21.891], [-0.767, 4.769, 21.987], [-3.131, 7.911, 21.898], [-2.797, 10.765, 21.874], [-1.142, 1.962, 21.987], [-3.503, 5.172, 21.961], [2.104, 4.335, 21.92], [-0.348, 7.492, 21.939]]}}, {"contact_face": "(110)", "contact_strains_percent": [3.0, -2.9], "area_angstrom2": 64.4, "formula": "Ge62Rh44Sc17", "electron_barrier_eV": 0.58, "hole_barrier_eV": 0.07, "interface_energy_J_per_m2": -0.04, "depth_of_the_deepest_atom_whose_bonding_differs_from_the_bulks_angstrom": 5.6, "k_mesh": [6, 2, 1], "largest_force_eV_per_angstrom": 0.082, "relaxation_settled": true, "thickest_mixed_layer_angstrom": 4.1, "contact_atoms": 61, "contact_atoms_over_3.6_angstrom_from_the_semiconductors": 26, "structure_from_the_learned_potential": {"lattice_angstrom": [[4.013, 4.013, 0.0], [-8.027, 8.027, 0.0], [-2.715, -1.994, 35.735]], "species": ["Rh", "Rh", "Rh", "Rh", "Rh", "Rh", "Sc", "Sc", "Sc", "Rh", "Rh", "Ge", "Rh", "Ge", "Rh", "Rh", "Rh", "Ge", "Ge", "Ge", "Ge", "Rh", "Ge", "Sc", "Ge", "Ge", "Ge", "Ge", "Ge", "Ge", "Ge", "Ge", "Ge", "Ge", "Ge", "Ge", "Ge", "Ge", "Ge", "Ge", "Ge", "Ge", "Ge", "Ge", "Ge", "Ge", "Ge", "Ge", "Ge", "Ge", "Ge", "Ge", "Ge", "Ge", "Ge", "Ge", "Ge", "Ge", "Ge", "Ge", "Ge", "Ge", "Ge", "Ge", "Ge", "Ge", "Ge", "Ge", "Ge", "Ge", "Ge", "Ge", "Ge", "Sc", "Ge", "Ge", "Ge", "Rh", "Ge", "Rh", "Rh", "Sc", "Rh", "Ge", "Sc", "Sc", "Ge", "Rh", "Rh", "Rh", "Rh", "Rh", "Rh", "Rh", "Rh", "Rh", "Sc", "Sc", "Sc", "Rh", "Rh", "Rh", "Rh", "Rh", "Rh", "Sc", "Sc", "Sc", "Rh", "Rh", "Rh", "Rh", "Rh", "Rh", "Rh", "Rh", "Rh", "Sc", "Sc", "Sc", "Rh", "Rh", "Rh"], "cartesian_positions_angstrom": [[2.8, 5.095, -13.805], [-2.716, 10.725, -13.68], [-4.777, 8.678, -13.494], [-1.903, 6.094, -13.849], [0.884, 3.22, -13.779], [-0.021, 7.976, -13.762], [-2.335, 8.465, -12.408], [0.468, 5.595, -12.491], [-4.867, 10.925, -11.924], [-0.871, 2.77, -11.705], [-4.078, 6.283, -12.032], [0.914, 1.117, -12.494], [-6.247, 7.374, -11.072], [-2.378, 4.526, -12.119], [1.335, 2.114, -10.218], [0.077, 7.555, -10.423], [-3.904, 8.354, -9.687], [-1.609, 9.4, -9.798], [-2.072, 1.838, -9.85], [-6.236, 8.274, -8.841], [1.99, 3.708, -8.553], [-3.701, 5.712, -8.329], [-2.283, 6.598, -10.184], [-0.539, 4.4, -9.666], [-2.685, 3.516, -8.054], [-3.376, 8.091, -7.342], [-8.014, 7.978, -7.126], [-0.132, 3.971, -7.027], [-0.876, 8.13, -6.805], [-0.008, 1.958, -5.668], [0.003, 6.046, -5.706], [-4.0, 6.165, -5.714], [-3.984, 9.963, -5.736], [-2.007, 10.033, -4.257], [2.007, 2.007, -4.257], [2.007, 6.02, -4.257], [-2.007, 6.02, -4.257], [-6.02, 8.027, -2.838], [2.007, 4.013, -2.838], [-2.007, 4.013, -2.838], [-2.007, 8.027, -2.838], [0.0, 8.027, -1.419], [-4.013, 8.027, -1.419], [4.013, 4.013, -1.419], [0.0, 4.013, -1.419], [-4.013, 6.02, 0.0], [-4.013, 10.033, 0.0], [0.0, 2.007, 0.0], [0.0, 6.02, 0.0], [2.007, 6.02, 1.419], [-2.007, 6.02, 1.419], [-2.007, 10.033, 1.419], [2.007, 2.007, 1.419], [-2.007, 4.013, 2.838], [-2.007, 8.027, 2.838], [-6.02, 8.027, 2.838], [2.007, 4.013, 2.838], [4.013, 4.013, 4.257], [0.0, 4.013, 4.257], [0.0, 8.027, 4.257], [-4.013, 8.027, 4.257], [0.004, 2.004, 5.645], [-0.007, 6.026, 5.634], [-4.013, 6.023, 5.73], [-4.072, 10.017, 5.76], [-1.95, 5.743, 7.099], [-1.993, 1.95, 7.029], [-6.154, 9.859, 7.206], [-6.049, 6.087, 7.211], [-1.838, 7.916, 8.332], [1.798, 3.96, 8.415], [-6.337, 7.952, 8.9], [-1.725, 3.162, 9.24], [-0.319, 5.612, 9.358], [-3.654, 7.164, 9.768], [-3.825, 4.641, 9.72], [-4.499, 11.059, 10.04], [1.961, 5.101, 10.694], [0.276, 3.279, 11.092], [-5.11, 8.717, 10.836], [-1.468, 7.395, 11.03], [-2.422, 3.695, 12.146], [2.426, 2.872, 12.253], [-0.275, 5.644, 12.359], [-5.021, 6.191, 12.211], [0.407, 0.79, 12.315], [-3.18, 8.397, 12.466], [-0.078, 3.311, 13.579], [-2.637, 6.044, 13.51], [1.959, 5.36, 13.533], [-0.654, 7.968, 13.638], [-3.277, 10.554, 13.686], [-5.332, 8.546, 13.667], [-2.348, 3.662, 14.982], [0.319, 0.963, 14.995], [-4.952, 6.252, 15.043], [2.329, 2.978, 15.006], [-0.327, 5.634, 15.164], [-2.977, 8.277, 15.231], [-2.654, 5.931, 16.461], [-5.35, 8.64, 16.415], [-0.012, 3.295, 16.413], [-0.621, 7.968, 16.468], [-3.312, 10.663, 16.427], [2.014, 5.33, 16.404], [-4.984, 6.297, 17.825], [0.34, 0.963, 17.784], [-2.327, 3.633, 17.84], [-2.981, 8.291, 17.883], [2.352, 2.974, 17.745], [-0.322, 5.627, 17.904], [-0.672, 7.975, 19.242], [-3.318, 10.644, 19.158], [2.034, 5.307, 19.202], [-2.67, 5.989, 19.269], [-5.328, 8.647, 19.164], [0.018, 3.277, 19.197], [-3.045, 8.381, 20.712], [2.39, 2.94, 20.424], [-0.277, 5.605, 20.724], [-5.109, 6.42, 20.631], [0.409, 0.853, 20.574], [-2.29, 3.616, 20.612]]}, "structure_relaxed_in_r2scan": {"lattice_angstrom": [[4.013, 4.013, 0.0], [-8.027, 8.027, 0.0], [-2.687, -1.952, 35.626]], "species": ["Rh", "Rh", "Rh", "Rh", "Rh", "Rh", "Sc", "Sc", "Sc", "Rh", "Rh", "Ge", "Rh", "Ge", "Rh", "Rh", "Rh", "Ge", "Ge", "Ge", "Ge", "Rh", "Ge", "Sc", "Ge", "Ge", "Ge", "Ge", "Ge", "Ge", "Ge", "Ge", "Ge", "Ge", "Ge", "Ge", "Ge", "Ge", "Ge", "Ge", "Ge", "Ge", "Ge", "Ge", "Ge", "Ge", "Ge", "Ge", "Ge", "Ge", "Ge", "Ge", "Ge", "Ge", "Ge", "Ge", "Ge", "Ge", "Ge", "Ge", "Ge", "Ge", "Ge", "Ge", "Ge", "Ge", "Ge", "Ge", "Ge", "Ge", "Ge", "Ge", "Ge", "Sc", "Ge", "Ge", "Ge", "Rh", "Ge", "Rh", "Rh", "Sc", "Rh", "Ge", "Sc", "Sc", "Ge", "Rh", "Rh", "Rh", "Rh", "Rh", "Rh", "Rh", "Rh", "Rh", "Sc", "Sc", "Sc", "Rh", "Rh", "Rh", "Rh", "Rh", "Rh", "Sc", "Sc", "Sc", "Rh", "Rh", "Rh", "Rh", "Rh", "Rh", "Rh", "Rh", "Rh", "Sc", "Sc", "Sc", "Rh", "Rh", "Rh"], "cartesian_positions_angstrom": [[2.779, 5.008, -13.747], [-2.743, 10.678, -13.641], [-4.827, 8.584, -13.431], [-1.936, 6.048, -13.805], [0.875, 3.165, -13.738], [-0.078, 7.898, -13.7], [-2.364, 8.411, -12.363], [0.454, 5.499, -12.46], [-4.84, 10.84, -11.905], [-0.898, 2.721, -11.642], [-4.11, 6.2, -11.996], [0.874, 1.092, -12.464], [-6.228, 7.4, -11.063], [-2.385, 4.457, -12.133], [1.346, 2.15, -10.234], [-0.091, 7.545, -10.555], [-3.927, 8.228, -9.636], [-1.715, 9.414, -9.744], [-2.238, 2.011, -9.733], [-6.229, 8.358, -8.808], [1.966, 3.76, -8.564], [-3.7, 5.552, -8.355], [-2.314, 6.533, -10.165], [-0.544, 4.361, -9.624], [-2.447, 3.534, -7.749], [-3.563, 8.056, -7.249], [-8.044, 8.027, -7.134], [-0.043, 4.023, -6.939], [-1.024, 8.109, -6.924], [-0.002, 1.97, -5.645], [0.023, 6.13, -5.723], [-4.001, 6.102, -5.741], [-3.994, 10.016, -5.718], [-2.007, 10.033, -4.257], [2.007, 2.007, -4.257], [2.007, 6.02, -4.257], [-2.007, 6.02, -4.257], [-6.02, 8.027, -2.838], [2.007, 4.013, -2.838], [-2.007, 4.013, -2.838], [-2.007, 8.027, -2.838], [0.0, 8.027, -1.419], [-4.013, 8.027, -1.419], [4.013, 4.013, -1.419], [0.0, 4.013, -1.419], [-4.013, 6.02, 0.0], [-4.013, 10.033, 0.0], [0.0, 2.007, 0.0], [0.0, 6.02, 0.0], [2.007, 6.02, 1.419], [-2.007, 6.02, 1.419], [-2.007, 10.033, 1.419], [2.007, 2.007, 1.419], [-2.007, 4.013, 2.838], [-2.007, 8.027, 2.838], [-6.02, 8.027, 2.838], [2.007, 4.013, 2.838], [4.013, 4.013, 4.257], [0.0, 4.013, 4.257], [0.0, 8.027, 4.257], [-4.013, 8.027, 4.257], [0.003, 2.014, 5.64], [-0.025, 6.03, 5.641], [-4.013, 6.017, 5.708], [-4.064, 10.012, 5.75], [-1.977, 5.725, 7.093], [-1.998, 1.947, 7.046], [-6.146, 9.868, 7.185], [-6.037, 6.068, 7.193], [-1.862, 7.898, 8.357], [1.972, 3.946, 8.441], [-6.301, 7.941, 8.829], [-1.816, 3.236, 9.216], [-0.281, 5.615, 9.284], [-3.697, 7.136, 9.768], [-3.885, 4.651, 9.735], [-4.399, 11.052, 10.065], [2.015, 5.134, 10.708], [0.31, 3.258, 10.993], [-5.142, 8.727, 10.795], [-1.518, 7.402, 11.033], [-2.41, 3.676, 12.125], [2.408, 2.877, 12.238], [-0.27, 5.598, 12.272], [-5.024, 6.175, 12.246], [0.378, 0.798, 12.322], [-3.232, 8.456, 12.4], [-0.063, 3.289, 13.515], [-2.621, 6.056, 13.448], [1.959, 5.36, 13.517], [-0.615, 7.935, 13.597], [-3.277, 10.565, 13.682], [-5.347, 8.537, 13.651], [-2.34, 3.659, 14.966], [0.314, 0.957, 14.98], [-4.942, 6.218, 15.027], [2.329, 2.972, 14.946], [-0.348, 5.619, 15.098], [-2.957, 8.234, 15.161], [-2.641, 5.92, 16.445], [-5.335, 8.632, 16.376], [0.0, 3.287, 16.376], [-0.628, 7.94, 16.45], [-3.317, 10.622, 16.4], [1.996, 5.314, 16.37], [-4.97, 6.279, 17.783], [0.338, 0.942, 17.739], [-2.317, 3.616, 17.789], [-2.969, 8.268, 17.845], [2.351, 2.96, 17.679], [-0.311, 5.607, 17.86], [-0.684, 7.935, 19.189], [-3.328, 10.6, 19.099], [2.029, 5.287, 19.14], [-2.644, 5.985, 19.225], [-5.299, 8.65, 19.099], [0.036, 3.266, 19.13], [-3.051, 8.363, 20.7], [2.392, 2.932, 20.364], [-0.252, 5.554, 20.701], [-5.121, 6.41, 20.565], [0.436, 0.819, 20.484], [-2.295, 3.602, 20.552]]}}], "notes_on_the_results": {"notes": ["at electron barriers under 0.28 eV the Fermi level is inside r²SCAN's own conduction band, whose electrons may hold the barrier up", "in all of its cells the two crystals have mixed, so the interface isn't abrupt: the barrier there is that of the mixed layer found, and not of the contact's own crystal and face, and the interface energy includes the heat of that reaction, as far as this thin cell and short search let it go", "the search could add or remove atoms at the chemical potentials given, as if from a reservoir, and the interface energy includes what that gained; had the two crystals been their only source, with pure elements left over, the same cells would give 0.22 J/m², or less if those elements reacted in turn"]}, "run_times": ["structure search with the learned potential PET-MAD, 4 runs (123 to 163 atoms): 502 to 940 s each on 16 vCPUs (AMD EPYC, Intel Xeon).", "r²SCAN relaxation in our DFT code, 4 runs (123 to 163 atoms): 136 to 584 s each on 16 vCPUs (AMD EPYC, Intel Xeon).", "r²SCAN single point in our DFT code (124 atoms): 953 s on 16 vCPUs (Intel Xeon).", "r²SCAN single point in our DFT code, 2 runs (152 to 163 atoms): 164 to 262 s each on 60 vCPUs (AMD EPYC, Intel Xeon).", "r²SCAN single point in our DFT code (123 atoms): 201 s on 16 vCPUs (AMD EPYC)."]}